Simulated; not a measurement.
{"material": "amorphous Hf₅₈Si₃₄Ta₈ oxide", "family": "amorphous high-κ oxides", "design": {"base": "Hf", "second": "Si", "second_percent": 34, "third": "Ta", "third_percent": 8, "fourth": null, "fourth_percent": 0, "nitrogen": 0}, "nominal_atomic_percent": {"Hf": 19.08, "O": 67.11, "Si": 11.18, "Ta": 2.63}, "method": "One cell of this glass, which learned potentials quenched from the melt and DFT then relaxed. One cell's values scatter about the glass's. Springs kept the hot anions from pairing. So fast a quench leaves more disorder than a real glass has, and the composition may really crystallise or unmix. VASP then calculated the cells in r²SCAN+rVV10 at one k-point, without spin. A cell counts as relaxed if no force is over 0.15 eV/Å. A learned potential proposes how the ions follow a strain or a field, and directions in which it slides are pinned. That can leave one cell's modulus a fifth too high. The moduli are Voigt's averages, an upper bound. Neighbours are counted within 1.32 times the cation's usual distance to its three nearest anions, and their means are over the cations. The mean bond length averages each kind of bond's median. The formation energy is from the elements' crystals and molecules, whose runs had their own cutoff and k-meshes, with no correction. The electrons' responses are plain r²SCAN's. The spectrum is of independent electrons on a finer mesh, with the empty bands raised by HSE06's shift. Tauc's line is fitted where α is 30,000 to 200,000 per cm, and no gap is given where it ends well below the cells' lowest transitions. The index is at 633 nm, from ε∞ in a finite field, with that spectrum's dispersion.", "check_against_measurements": {"summary": "Against measurements on dense films and bulk glasses of oxides and oxynitrides, this method's mean error, and its root-mean-square error in a change, were: density 1% low and 5% (45 cases); Young's modulus 18% low and 21% (29 cases); index 1% high and 3% (34 cases); dielectric constant κ 3% low and 37% (76 cases); Tauc gap 13% low and 23% (31 cases, and 1 with no value). Over amorphous materials of all sorts, they were 1% high and 2% for 50 bond lengths, and 1% high and 13% for 53 coordination numbers. No formation energy or thermal conductivity was compared.", "properties": {"density": {"bar": "met", "least_change_taken_as_resolved": "12%"}, "Young's modulus": {"bar": "missed, with an error in a change of 21% (23% among films), against a bar of 11% and 64% for predicting no change", "least_change_taken_as_resolved": "26%"}, "refractive index": {"bar": "missed, with an error in a change of 4.1% among films, against a bar of 3.5% and 19% for predicting no change", "least_change_taken_as_resolved": "7%"}, "dielectric constant κ": {"bar": "missed, with an error in a change of 37% (45% among films), against a bar of 15% and 90% for predicting no change", "least_change_taken_as_resolved": "57%"}, "Tauc gap": {"bar": "missed, with an error in a change of 23%, against a bar of 9% and 39% for predicting no change", "least_change_taken_as_resolved": "26%"}, "mean bond length": {"bar": "missed, with an error in a change of 2.7% among films, against a bar of 2% and 22% for predicting no change", "least_change_taken_as_resolved": "4%"}, "mean coordination number": {"bar": "missed, with an error in a change of 13% (15% among films), against a bar of 10% and 69% for predicting no change", "least_change_taken_as_resolved": "17%"}}}, "atoms_in_the_cell": {"Hf": 19, "O": 65, "Si": 11, "Ta": 2}, "density_g_per_cm3": 6.407, "youngs_modulus_gpa": 108.936, "mean_coordination": 5.375, "mean_bond_length_angstrom": 1.968, "formation_energy_ev_per_atom": -3.374, "static_dielectric_constant": 11.079, "refractive_index": 1.841, "tauc_gap_ev": 5.211, "bulk_modulus_gpa": 88.225, "shear_modulus_gpa": 42.086, "electronic_dielectric_constant": 3.306, "hse06_gap_between_levels_at_gamma_ev": 4.709, "failures": [], "structure_from_the_learned_potential": {"cubic_cell_side_angstrom": 11.002, "positions_angstrom": {"Hf": [[5.031, 6.332, 1.847], [3.396, 2.82, 6.766], [10.418, 5.924, 10.253], [4.144, 6.14, 6.393], [3.65, 4.67, 9.767], [8.125, 0.358, 10.147], [2.754, 0.342, 4.644], [6.986, 7.183, 5.079], [9.92, 8.405, 1.229], [2.976, 3.41, 3.785], [5.18, 10.822, 1.19], [1.498, 3.126, 0.931], [10.925, 2.267, 4.771], [10.504, 5.997, 4.484], [10.378, 0.339, 1.707], [7.74, 1.906, 2.59], [1.798, 6.322, 1.577], [7.129, 8.105, 10.383], [5.776, 0.895, 5.514]], "O": [[5.185, 8.253, 9.927], [6.73, 10.175, 0.006], [3.325, 2.546, 1.684], [10.977, 8.718, 4.901], [6.659, 6.267, 3.102], [6.787, 4.087, 8.481], [9.215, 0.874, 8.569], [0.586, 9.598, 2.314], [9.754, 10.121, 0.191], [9.525, 1.785, 6.113], [4.73, 4.364, 2.55], [1.191, 6.999, 8.564], [9.726, 1.537, 3.223], [7.317, 0.115, 6.814], [10.381, 4.083, 4.262], [6.65, 1.592, 9.384], [3.135, 0.899, 6.568], [5.05, 3.9, 10.991], [7.763, 9.523, 8.883], [10.829, 4.941, 8.556], [5.79, 1.896, 1.563], [3.858, 10.653, 2.757], [4.795, 5.822, 8.39], [1.818, 4.562, 2.641], [0.526, 1.498, 0.71], [1.651, 1.759, 3.486], [0.962, 9.336, 7.282], [4.328, 3.03, 8.664], [5.214, 8.714, 1.88], [0.752, 0.161, 5.312], [2.887, 9.076, 8.97], [4.145, 10.676, 10.525], [0.877, 7.152, 3.28], [3.399, 7.259, 2.667], [4.669, 10.242, 5.045], [9.186, 7.527, 10.547], [6.556, 6.295, 0.521], [1.734, 3.055, 5.572], [9.612, 10.186, 6.545], [4.803, 7.345, 4.862], [7.764, 3.879, 2.344], [2.491, 4.817, 7.747], [7.068, 1.712, 4.42], [3.421, 5.952, 0.395], [5.617, 2.331, 6.877], [8.938, 4.949, 0.126], [0.614, 4.925, 0.52], [2.436, 9.221, 4.228], [0.547, 7.407, 0.457], [6.902, 10.886, 2.467], [5.26, 10.091, 8.08], [4.189, 1.931, 4.55], [6.26, 5.807, 6.483], [9.194, 9.715, 2.867], [8.827, 6.59, 5.195], [7.795, 8.346, 1.456], [2.244, 3.408, 10.196], [9.518, 6.478, 2.435], [8.677, 1.309, 0.853], [6.84, 8.493, 6.584], [7.323, 6.694, 8.87], [3.855, 4.433, 5.408], [2.92, 7.608, 6.777], [0.626, 5.899, 6.134], [6.737, 8.872, 3.929]], "Si": [[0.995, 8.739, 3.632], [6.781, 9.688, 7.611], [4.381, 9.545, 9.387], [8.974, 0.595, 7.026], [5.949, 2.692, 8.473], [4.802, 3.177, 1.387], [0.087, 9.865, 6.055], [7.608, 9.443, 2.681], [6.441, 5.632, 8.132], [2.006, 8.286, 7.906], [1.003, 5.579, 7.659]], "Ta": [[8.038, 5.569, 1.665], [4.401, 8.881, 3.61]]}}, "structure_relaxed_by_dft": {"cubic_cell_side_angstrom": 10.976, "positions_angstrom": {"Hf": [[5.013, 6.338, 1.822], [3.389, 2.788, 6.747], [10.395, 5.905, 10.202], [4.122, 6.12, 6.394], [3.641, 4.664, 9.733], [8.126, 0.342, 10.134], [2.739, 0.338, 4.63], [6.959, 7.144, 5.059], [9.907, 8.381, 1.22], [2.978, 3.416, 3.776], [5.172, 10.825, 1.203], [1.499, 3.109, 0.926], [10.898, 2.271, 4.766], [10.477, 5.997, 4.459], [10.367, 0.342, 1.703], [7.738, 1.917, 2.582], [1.791, 6.304, 1.552], [7.113, 8.084, 10.365], [5.779, 0.899, 5.476]], "O": [[5.158, 8.23, 9.936], [6.724, 10.148, 0.028], [3.33, 2.54, 1.676], [10.947, 8.674, 4.882], [6.638, 6.265, 3.091], [6.781, 4.067, 8.454], [9.206, 0.856, 8.55], [0.599, 9.573, 2.301], [9.722, 10.096, 0.185], [9.494, 1.783, 6.098], [4.717, 4.367, 2.552], [1.162, 6.976, 8.553], [9.716, 1.541, 3.212], [7.285, 0.114, 6.802], [10.346, 4.084, 4.244], [6.636, 1.571, 9.368], [3.092, 0.878, 6.562], [5.057, 3.902, 10.96], [7.732, 9.498, 8.865], [10.802, 4.897, 8.511], [5.794, 1.906, 1.575], [3.85, 10.639, 2.758], [4.795, 5.81, 8.377], [1.814, 4.551, 2.624], [0.531, 1.482, 0.676], [1.645, 1.76, 3.466], [0.936, 9.313, 7.267], [4.322, 3.022, 8.648], [5.221, 8.702, 1.88], [0.735, 0.149, 5.277], [2.843, 9.053, 9.001], [4.137, 10.669, 10.517], [0.898, 7.126, 3.258], [3.392, 7.266, 2.639], [4.659, 10.223, 5.039], [9.156, 7.501, 10.524], [6.541, 6.281, 0.505], [1.722, 3.043, 5.56], [9.562, 10.152, 6.508], [4.769, 7.323, 4.85], [7.731, 3.889, 2.339], [2.498, 4.823, 7.727], [7.09, 1.734, 4.422], [3.421, 5.933, 0.387], [5.601, 2.308, 6.863], [8.918, 4.932, 0.12], [0.608, 4.909, 0.504], [2.434, 9.194, 4.232], [0.542, 7.383, 0.431], [6.893, 10.872, 2.481], [5.224, 10.048, 8.072], [4.174, 1.933, 4.578], [6.24, 5.779, 6.456], [9.186, 9.689, 2.858], [8.804, 6.58, 5.19], [7.779, 8.309, 1.467], [2.246, 3.398, 10.167], [9.519, 6.472, 2.435], [8.665, 1.308, 0.859], [6.798, 8.463, 6.564], [7.315, 6.686, 8.836], [3.837, 4.43, 5.39], [2.92, 7.605, 6.794], [0.648, 5.899, 6.099], [6.72, 8.856, 3.935]], "Si": [[1.002, 8.711, 3.621], [6.745, 9.657, 7.592], [4.348, 9.521, 9.388], [8.941, 0.59, 7.007], [5.938, 2.673, 8.457], [4.803, 3.186, 1.384], [0.067, 9.833, 6.03], [7.594, 9.423, 2.683], [6.436, 5.613, 8.104], [1.981, 8.274, 7.911], [0.998, 5.561, 7.627]], "Ta": [[8.025, 5.576, 1.652], [4.402, 8.857, 3.613]]}}, "run_times": ["melt and quench on the learned potential PET-MAD-S 1.6 (with VASP's single points, to correct its pressure), 6 runs (97 to 104 atoms): 3,607 to 11,008 s each on 4 vCPUs (AMD EPYC, Intel Xeon).", "r²SCAN+rVV10 relaxation in VASP, 6 runs (97 to 104 atoms): 282 to 589 s each on 16 vCPUs (AMD EPYC, Intel Xeon).", "r²SCAN response to a field in VASP, 4 runs (97 to 104 atoms): 1,844 to 4,782 s each on 16 vCPUs (AMD EPYC).", "r²SCAN+rVV10 force constants in VASP, 4 runs (97 to 104 atoms): 622 to 892 s each on 16 vCPUs (AMD EPYC).", "r²SCAN+rVV10 elastic constants in VASP, 6 runs (97 to 104 atoms): 1,134 to 1,559 s each on 16 vCPUs (AMD EPYC).", "HSE06 levels in VASP, 4 runs (97 to 104 atoms): 185 to 827 s each on 16 vCPUs (AMD EPYC).", "r²SCAN optical spectrum in VASP, 4 runs (97 to 104 atoms): 738 to 924 s each on 16 vCPUs (AMD EPYC)."]}